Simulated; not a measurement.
{"material": "amorphous Ge₁₅P₆Te₇₉", "family": "selector and phase-change alloys", "design": {"base": "Te", "second": "Ge", "second_percent": 15, "third": "P", "third_percent": 6, "fourth": null, "fourth_percent": 0}, "nominal_atomic_percent": {"Ge": 15.0, "P": 6.0, "Te": 79.0}, "method": "One cell of this glass, which learned potentials quenched from the melt and DFT then relaxed. One cell's values scatter about the glass's. The melts were cooled under a load, which was chosen to bring six trial glasses near their measured densities. So fast a quench leaves more disorder than a real glass has, and the composition may really crystallise or unmix. VASP then calculated the cells in r²SCAN+rVV10 at one k-point, without spin. A cell counts as relaxed if no force is over 0.15 eV/Å. A learned potential proposes how the ions follow a strain or a field, and directions in which it slides are pinned. That can leave one cell's modulus a fifth too high. The moduli are Voigt's averages, an upper bound. Neighbours are counted within 0.4 Å of the sum of their covalent radii but not across four-membered rings, and their means are over the atoms. The mean bond length averages each kind of bond's median. The formation energy is from the elements' crystals and molecules, whose runs had their own cutoff and k-meshes, with no correction. The electrons' responses are plain r²SCAN's. The spectrum is of independent electrons on a finer mesh, with the empty bands raised by HSE06's shift. Tauc's line is fitted where α is 100,000 to 400,000 per cm. The index is at 1550 nm, from that spectrum alone. The index leaves out the defects' absorption, below the Tauc gap or under 0.25 eV in r²SCAN. A nearly gapless cell's index can be a fifth from the others'.", "check_against_measurements": {"summary": "Against measurements on chalcogenide films and glasses, this method's mean error, and its root-mean-square error in a change, were: density 3% low and 4% (32 cases, and 1 with no value); Young's modulus 14% low and 20% (32 cases); index 7% high and 11% (18 cases); dielectric constant κ 4% high and 24% (8 cases, and 2 with no value); Tauc gap 22% low and 29% (27 cases). Over amorphous materials of all sorts, they were 1% high and 2% for 50 bond lengths, and 1% high and 13% for 53 coordination numbers. Between like materials the Tauc gap did no better than predicting no change. There were too few cases to judge dielectric constant κ. No formation energy or thermal conductivity was compared.", "properties": {"density": {"bar": "met", "least_change_taken_as_resolved": "10%"}, "Young's modulus": {"bar": "missed, with an error in a change of 20%, against a bar of 13% and 44% for predicting no change", "least_change_taken_as_resolved": "22%"}, "refractive index": {"bar": "missed, with an error in a change of 11%, against a bar of 3.5% and 22% for predicting no change", "least_change_taken_as_resolved": "13%"}, "mean bond length": {"bar": "missed, with an error in a change of 2.7% among films, against a bar of 2% and 22% for predicting no change", "least_change_taken_as_resolved": "4%"}, "mean coordination number": {"bar": "missed, with an error in a change of 13% (15% among films), against a bar of 10% and 69% for predicting no change", "least_change_taken_as_resolved": "17%"}}, "failed": {"Tauc gap, between like materials": "an error in a change of 29%, against a bar of 9% and 24% for predicting no change"}}, "atoms_in_the_cell": {"Ge": 15, "P": 6, "Te": 79}, "density_g_per_cm3": 5.424, "mean_coordination": 2.46, "mean_bond_length_angstrom": 2.685, "formation_energy_ev_per_atom": 0.091, "refractive_index": 4.435, "tauc_gap_ev": 0.447, "hse06_gap_between_levels_at_gamma_ev": 0.322, "failures": ["It gave no response to a field. Its gap in r²SCAN is under 0.25 eV, which is too narrow for a finite field.", "It gave no elastic constants. The learned potential, which proposes the ions' moves, kept sliding into other minima."], "structure_from_the_learned_potential": {"cubic_cell_side_angstrom": 15.059, "positions_angstrom": {"Ge": [[2.984, 5.89, 13.136], [2.846, 3.664, 7.74], [14.159, 1.382, 1.685], [1.883, 12.532, 0.918], [3.942, 2.753, 10.76], [7.511, 7.074, 3.357], [6.938, 1.192, 14.0], [8.926, 14.208, 11.534], [14.972, 4.79, 0.527], [1.962, 9.38, 13.89], [9.739, 8.292, 14.806], [14.477, 14.329, 13.642], [6.36, 12.099, 9.561], [14.21, 0.113, 9.973], [5.965, 1.145, 5.04]], "P": [[9.21, 5.434, 6.605], [8.812, 3.781, 3.174], [9.263, 5.716, 8.81], [7.054, 4.756, 4.057], [7.267, 4.431, 6.224], [7.512, 3.466, 1.439]], "Te": [[2.332, 5.923, 6.457], [7.184, 9.899, 8.297], [0.162, 10.668, 0.294], [9.814, 2.868, 11.722], [14.063, 12.038, 12.454], [8.685, 7.735, 5.88], [1.514, 13.6, 3.266], [7.314, 0.138, 3.104], [6.863, 6.098, 9.632], [12.765, 4.646, 10.671], [10.625, 5.498, 2.607], [4.909, 7.957, 3.713], [1.672, 1.79, 1.503], [4.16, 11.252, 0.94], [4.831, 12.124, 4.675], [7.323, 11.221, 5.513], [4.949, 0.03, 1.662], [13.831, 6.672, 8.985], [5.055, 7.016, 6.286], [12.084, 10.054, 7.509], [13.527, 11.164, 4.514], [7.234, 9.102, 14.638], [9.122, 2.122, 0.033], [5.265, 3.08, 8.539], [7.3, 8.484, 10.894], [4.401, 0.312, 11.499], [1.141, 13.116, 7.335], [7.381, 10.521, 1.954], [9.742, 14.225, 9.064], [6.137, 13.77, 14.528], [12.801, 13.008, 10.177], [12.493, 5.095, 4.834], [1.979, 14.425, 14.182], [1.281, 8.792, 7.467], [1.067, 4.172, 13.307], [8.99, 12.572, 0.511], [11.361, 11.188, 1.392], [4.406, 3.169, 4.436], [9.553, 5.815, 14.034], [10.453, 10.411, 9.688], [5.146, 4.394, 12.586], [14.036, 7.214, 0.652], [7.487, 12.063, 11.931], [13.144, 1.194, 7.884], [13.86, 1.378, 12.239], [1.247, 4.299, 2.703], [4.799, 2.478, 14.792], [7.027, 5.782, 0.518], [0.456, 10.938, 8.959], [1.673, 14.662, 9.603], [3.823, 11.709, 9.816], [9.81, 3.262, 9.001], [10.533, 14.028, 5.392], [0.314, 7.632, 3.064], [10.401, 11.015, 5.532], [3.179, 7.434, 0.163], [1.519, 3.452, 9.979], [2.977, 7.338, 10.975], [7.081, 14.243, 8.219], [11.214, 1.698, 4.398], [10.492, 14.406, 13.54], [7.23, 1.384, 11.387], [13.237, 7.782, 4.819], [11.502, 9.799, 13.579], [4.224, 9.388, 7.975], [10.434, 8.607, 2.271], [14.604, 4.707, 7.194], [13.903, 1.428, 4.257], [13.222, 14.173, 0.847], [0.617, 8.416, 11.842], [12.919, 3.18, 0.314], [8.106, 1.997, 6.29], [12.473, 5.955, 13.067], [3.891, 11.007, 13.188], [1.259, 11.156, 4.579], [4.378, 14.372, 6.182], [11.499, 8.264, 11.185], [13.162, 13.69, 6.464], [2.191, 2.017, 5.825]]}}, "structure_relaxed_by_dft": {"cubic_cell_side_angstrom": 15.149, "positions_angstrom": {"Ge": [[2.95, 5.941, 13.109], [2.529, 3.64, 7.749], [14.365, 1.345, 1.824], [2.125, 12.581, 0.839], [3.873, 2.867, 10.72], [7.227, 7.144, 3.564], [6.911, 1.424, 14.025], [8.847, 14.224, 11.665], [15.112, 4.8, 0.562], [2.005, 9.444, 13.761], [9.97, 8.408, 14.933], [14.614, 14.368, 13.839], [6.357, 12.011, 9.618], [14.172, 15.137, 10.132], [6.09, 1.183, 5.255]], "P": [[9.486, 5.46, 6.516], [8.892, 3.906, 3.28], [9.697, 5.838, 8.703], [7.106, 4.733, 4.236], [7.462, 4.589, 6.403], [7.571, 3.682, 1.57]], "Te": [[1.876, 5.846, 6.477], [7.102, 9.692, 8.533], [0.365, 10.718, 0.269], [9.904, 2.939, 11.714], [14.24, 12.052, 12.645], [8.771, 7.763, 5.781], [1.755, 13.542, 3.252], [7.453, 0.442, 3.183], [7.338, 5.995, 9.576], [13.144, 4.682, 10.763], [10.777, 5.496, 2.439], [4.713, 7.874, 4.009], [1.77, 1.859, 1.662], [4.395, 11.285, 0.609], [5.176, 12.409, 4.33], [7.253, 11.112, 5.659], [5.094, 0.323, 1.715], [13.566, 6.776, 8.933], [4.632, 6.773, 6.516], [12.472, 10.313, 7.14], [13.543, 11.307, 4.368], [7.39, 9.107, 15.001], [9.078, 2.413, 0.017], [5.019, 3.509, 8.464], [7.431, 8.324, 11.027], [4.432, 0.455, 11.378], [1.03, 13.273, 7.355], [7.245, 9.928, 2.45], [9.8, 14.202, 9.222], [6.08, 14.114, 14.645], [12.754, 12.98, 10.44], [12.561, 5.026, 4.691], [2.049, 14.526, 14.245], [1.166, 8.848, 7.469], [1.158, 4.106, 13.48], [9.142, 12.784, 0.537], [11.43, 11.304, 1.285], [4.427, 3.125, 4.593], [9.637, 5.997, 13.992], [10.727, 10.133, 9.356], [5.156, 4.506, 12.538], [14.122, 7.196, 0.529], [7.372, 12.092, 12.056], [13.083, 1.111, 8.032], [13.842, 1.264, 12.403], [1.277, 4.428, 2.762], [4.776, 2.759, 14.772], [7.045, 6.01, 0.673], [0.231, 11.068, 8.874], [1.552, 14.726, 9.678], [3.78, 11.899, 9.663], [10.238, 3.359, 8.997], [10.392, 14.278, 5.609], [0.38, 7.641, 2.923], [10.23, 11.36, 5.552], [3.263, 7.549, 15.128], [1.356, 3.433, 10.053], [2.948, 7.351, 10.92], [7.177, 14.154, 8.293], [11.357, 1.862, 4.599], [10.434, 14.397, 13.775], [7.334, 1.434, 11.378], [13.482, 7.645, 4.793], [11.635, 10.006, 13.68], [4.055, 9.392, 7.958], [10.808, 8.508, 2.261], [14.266, 4.56, 7.365], [13.99, 1.182, 4.4], [13.421, 14.208, 0.989], [0.578, 8.433, 11.783], [13.084, 3.124, 0.447], [8.128, 2.113, 6.726], [12.491, 5.82, 13.175], [3.914, 11.088, 12.986], [1.168, 11.2, 4.654], [4.541, 14.336, 6.179], [11.929, 8.494, 11.186], [13.011, 13.755, 6.641], [2.2, 1.888, 5.829]]}}, "run_times": ["melt and quench on a learned NEP in LAMMPS, and an anneal on PET-MAD-S 1.6, 6 runs (100 atoms): 943 to 1,014 s each on 4 vCPUs (AMD EPYC).", "r²SCAN+rVV10 relaxation in VASP, 6 runs (100 atoms): 1,071 to 3,111 s each on 16 vCPUs (AMD EPYC).", "a step, with no result, 4 runs: 129 to 167 s each on 16 vCPUs (AMD EPYC).", "r²SCAN+rVV10 elastic constants in VASP, 5 runs (100 atoms): 1,019 to 1,918 s each on 16 vCPUs (AMD EPYC, Intel Xeon).", "HSE06 levels in VASP, 4 runs (100 atoms): 192 to 272 s each on 16 vCPUs (AMD EPYC, Intel Xeon).", "r²SCAN optical spectrum in VASP, 4 runs (100 atoms): 651 to 811 s each on 16 vCPUs (AMD EPYC).", "r²SCAN+rVV10 elastic constants in VASP, with no result: 274 s on 16 vCPUs (AMD EPYC)."]}